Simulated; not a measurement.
{"formula": "BaCa2Au2", "space_group": "I4/mmm", "property": "electric field gradients and quadrupole couplings", "method": {"name": "r²SCAN", "program": "dft", "known_error": "These runs use's own PAW data, which differ from the ground state's."}, "notes": ["The gradients are for atoms at rest. Vzz is the tensor's principal value of largest size. A coupling is the size of eQVzz/h, for the isotope's tabulated quadrupole moment Q (Stone, IAEA, INDC(NDS)-0833, 2021).", "Spin–orbit coupling is left out, which can move the gradients at and beside Au. In our tests it moved some heavy elements' by next to nothing, and Bi's in Bi₂Se₃ by over half."], "caution": "Some of these results are doubtful; see the notes after them.", "values": {"sites": {"Ba": {"Vzz_1e21_V_per_m2": 3.35, "asymmetry": 0.0, "isotope": "137Ba", "quadrupole_coupling_size_MHz": 19.1, "highest_NQR_line_MHz": 9.57}, "Ca": {"Vzz_1e21_V_per_m2": 0.27, "asymmetry": 0.0, "isotope": "43Ca", "quadrupole_coupling_size_MHz": 0.264, "highest_NQR_line_MHz": 0.057}, "Au": {"Vzz_1e21_V_per_m2": -19.9, "asymmetry": 0.0, "Vzz_axis": "along c (towards a neighbouring Au)", "isotope": "197Au", "quadrupole_coupling_size_MHz": 263, "highest_NQR_line_MHz": 132}}}, "structure": {"cell": {"a": 4.833, "c": 13.344}, "sites": [["Ba", "2a", 0, 0, 0], ["Ca", "4d", 0, 0.5, 0.25], ["Au", "4e", 0, 0, 0.3912]], "relaxed_in": "r²SCAN", "starting_structure": "a calculated one from the Alexandria database"}, "ground_state": {"method": "r²SCAN", "program": "dft", "energy_above_hull_meV_per_atom": 77, "magnetic_order": "none"}, "notes_on_the_results": {"notes": ["By Löwdin's projections in the DFT code, Au's d orbitals hold 9.70 electrons, and dxy + dx²−y² − (dxz + dyz)/2 − dz² is +0.02, with z along the axis of Vzz. These counts move charge from anions to cations, so they compare only between sites with like neighbours, and to about 0.03 electron. A positive imbalance makes Vzz more positive, but uneven p orbitals, which aren't counted, often outweigh it.", "The gradient at Au is less sure than the known error says. Those of linear gold(I) were 11 to 38% too small, and those of square-planar gold(III) up to 1.9 mm/s off, most of all where the measured one is near zero.", "At Ba and Ca, a coarser mesh of k-points may change the gradient by up to a quarter, or by 0.04 × 10²¹ V/m² where it is small."]}, "run_times": {"this_property": ["r²SCAN single point with electric field gradients (5 atoms, 2,700 k-points): 74 s on 4 vCPUs (Intel Xeon).", "r²SCAN single point with electric field gradients on a coarser k-mesh as a check (5 atoms, 1,200 k-points): 26 s on 4 vCPUs (Intel Xeon).", "r²SCAN single point (5 atoms, 576 k-points): 22 s on 4 vCPUs (Intel Xeon).", "Together these used 8.1 vCPU-minutes."]}}